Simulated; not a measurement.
{"material": "P6₃/mmc AuSn(10-11) on P4/mmm BaNb₇O₉(001)", "family": "joints between two conductors", "design": {"substrate": "BaNb7O9", "film": "AuSn", "fit": 1}, "method": "One abrupt interface between two stoichiometric slabs in vacuum, at 0 K, with the film strained to the substrate. Indices are on the axes of each space group's standard setting. Each crystal was relaxed beforehand in r²SCAN+rVV10 in VASP. The learned potential PET-MAD ranked its faces and endings, and with D3 chose the arrangement, and but for magnetic metals and some other magnets set the film's thinning and inner displacements and each slab's far face, which DFT holds as they are. r²SCAN+rVV10 in our DFT code (PAW, 480 eV, dipole correction) relaxed up to 6 Å on each side of the interface, and the same atoms of each slab alone, for up to three pairs of endings. The values are those of the pair with the highest work of separation less the cost of its two cuts, which is the potential's less what the bare slabs gain in DFT. That pair's bare film is then compared, by its shape, with a table, made once beforehand, of the substrates that this library's calculations relaxed for the same cut of its face. Here the most like of them lies clearly above the lowest in a cell that tiles this one, of those with no more paired anions. So the film is also started from that lowest slab, strained to fit, and relaxed and run in the same way as the search's. It ends 0.08 J/m² lower, so the work of separation, the film's bare levels and the contact potential are that film's.", "check_against_measurements": {"summary": "The works were compared with published values for 30 pairs. The 6 pairs of solid elements, whose values rest on estimated surface energies, were 0.27 J/m² off (root mean square), but the 24 of a metal on a carbide, nitride or boride, mostly measured as liquid drops and then raised by 28% (the median by which the solid metals' calculated surface energies exceed their liquids' measured surface tensions), were 1.3 J/m² too high on average, and their differences hardly beat predicting none (1.15 against 1.26 J/m²). The work functions of 41 faces, nearly all of elements, were 0.31 eV off, and 0.11 eV too low on average. Works between other compounds, and the distance, are unchecked. About a fifth of the library was added after this comparison: most of its magnets, ordered alloys and semimetals, every crystal of over 24 atoms, and those with Pr, Nd or a noble gas.", "properties": {"work of separation": {"bar": "missed, with an error in a change of 1.18 J/m², against a bar of 0.45 and 1.44 for predicting no change", "least_change_taken_as_resolved": "1.45 J/m²"}, "contact potential": {"bar": "missed, with an error in a change of 0.41 eV, against a bar of 0.30 and 0.82 for predicting no change", "least_change_taken_as_resolved": "0.45 eV"}}}, "warnings": ["Nothing tests how far the two crystals would react in time, or whether this interface could be grown. Other faces, endings or oxygen contents can give very different values."], "caution": "Some of these results are doubtful; see the notes after them.", "substrate": {"formula": "BaNb7O9", "space_group": "P4/mmm", "lattice_lengths_A": [4.191, 4.191, 12.408], "face": "(001)", "cells_in_the_ending": 1, "outer_planes_before_relaxing": "BaO, NbO₂ at 2.0 Å", "on_the_relaxed_bare_face": "each element's outermost atom lies at a depth of 0.0 Å for O, 0.1 Å for Ba and 2.0 Å for Nb", "bare_work_function_eV": 1.22}, "film": {"formula": "AuSn", "space_group": "P6_3/mmc", "lattice_lengths_A": [4.334, 4.334, 5.586], "face": "(10-11)", "cells_in_the_ending": 1, "outer_planes_before_relaxing": "Au, AuSn at 1.4 Å, Sn at 1.8 Å", "on_the_relaxed_bare_face": "each element's outermost atom lies at a depth of 0.0 Å for Sn and 0.7 Å for Au", "note": "The lattice lengths are the unstrained crystal's, and the bare levels the strained film's.", "bare_work_function_eV": 4.33}, "fit": "3 cells of AuSn(10-11) on 5 of BaNb₇O₉(001), with [01-1-1] along [120], in 87.8 Å² and 133 atoms; the film is strained by +1.9% and −1.5% in the plane and −0.1% along its normal", "values": {"work_of_separation_J_per_m2": 0.95, "shortest_distance_across_A": 2.36, "contact_potential_eV": 3.11}, "standard_errors": {}, "definitions": {"work_of_separation_J_per_m2": "The energy to part the interface into two relaxed slabs, with the film still strained.", "shortest_distance_across_A": "The shortest distance between an atom of the substrate and one of the film.", "contact_potential_eV": "The film's work function less the substrate's, on the bare faces that join."}, "search": ["the learned potential PET-MAD, with D3's dispersion, relaxed 32 placings of 4 pairs of endings, and has a work of separation of 1.03 J/m² for this one, against its own bare slabs", "BaNb₇O₉ ends, before relaxing and in one cell of its face, in BaO, NbO₂ at 2.0 Å", "AuSn ends, before relaxing and in one cell of its face, in Au, AuSn at 1.4 Å, Sn at 1.8 Å"], "other_endings": ["with BaNb₇O₉ ending in NbO₂, Nb₂O at 2.1 Å, the search's own cells rank 0.04 J/m² behind in the same DFT, and that pair was taken no further", "with BaNb₇O₉ ending in NbO₂, Nb₂O at 2.1 Å and AuSn ending in AuSn, Sn at 0.5 Å, Au at 1.8 Å, the search's own cells rank 0.05 J/m² behind in the same DFT, and that pair was taken no further"], "bonding": "shortest distance across 2.36 Å (Au–O, the film's atom first); contacts within 1.17 times their covalent radii and 0.7 Å of both atoms' shortest: Au–O 1.1 per nm² at 2.36 Å, Au–Ba 5.7 per nm² at 3.37–3.95 Å, Sn–Ba 6.8 per nm² at 3.79–4.11 Å", "structure": {"cell_A": [[4.191, 8.382, 0.0], [-8.382, 4.191, 0.0], [0.0, 0.0, 38.4]], "symbols": "O O Nb Nb Nb O Nb O O O Nb Nb Nb O O Ba O O O Nb Nb Nb O Nb O O O Nb Nb Nb O O Ba O O O Nb Nb Nb O Nb O O O Nb Nb Nb O O Ba O O O Nb Nb Nb O Nb O O O Nb Nb Nb O O Ba O O O Nb Nb Nb O Nb O O O Nb Nb Nb O O Ba O Sn Au Sn Au Sn Au Sn Au Sn Au Sn Au Sn Au Sn Au Sn Au Sn Au Sn Au Sn Au Sn Au Sn Au Sn Au Sn Au Sn Au Sn Au Sn Au Sn Au Sn Au Sn Au Sn Au Sn Au", "substrate_atoms": 85, "positions_from_the_learned_potential_A": [[-4.2, 6.29, 7.46], [-2.11, 4.2, 7.46], [-2.1, 6.3, 7.59], [-4.2, 6.29, 9.49], [-2.1, 4.18, 9.49], [-4.19, 4.19, 9.66], [-2.1, 6.29, 11.71], [-4.2, 6.29, 11.68], [-2.11, 4.2, 11.68], [-4.19, 4.19, 13.76], [-4.18, 6.29, 13.81], [-2.09, 4.19, 13.81], [-2.09, 6.29, 15.85], [-4.19, 6.27, 15.88], [-2.08, 4.2, 15.91], [-4.19, 4.21, 17.97], [-2.22, 6.3, 17.84], [-4.2, 10.48, 7.46], [-2.11, 8.39, 7.46], [-2.1, 10.49, 7.59], [-4.2, 10.48, 9.49], [-2.1, 8.37, 9.49], [-4.19, 8.39, 9.66], [-2.1, 10.48, 11.71], [-4.2, 10.48, 11.68], [-2.11, 8.39, 11.68], [-4.19, 8.39, 13.76], [-4.18, 10.48, 13.81], [-2.1, 8.37, 13.81], [-2.1, 10.48, 15.84], [-4.2, 10.46, 15.9], [-2.09, 8.39, 15.91], [-4.19, 8.31, 17.93], [-2.11, 10.51, 17.83], [-0.01, 2.1, 7.46], [-6.3, 4.2, 7.46], [-6.29, 6.3, 7.59], [-0.01, 2.1, 9.49], [-6.29, 4.18, 9.49], [-0.0, 0.0, 9.66], [-6.29, 6.29, 11.71], [-0.0, 2.1, 11.68], [-6.3, 4.2, 11.68], [-0.0, 0.0, 13.76], [0.0, 2.1, 13.81], [-6.29, 4.17, 13.81], [-6.28, 6.28, 15.84], [0.0, 2.09, 15.92], [-6.3, 4.2, 15.91], [4.1, 8.32, 17.94], [-6.19, 6.36, 17.8], [-0.01, 6.29, 7.46], [2.08, 4.2, 7.46], [2.09, 6.3, 7.59], [-0.01, 6.29, 9.49], [-6.29, 8.37, 9.49], [-0.0, 4.19, 9.66], [2.09, 6.29, 11.71], [-0.0, 6.29, 11.68], [2.09, 4.2, 11.68], [-0.0, 4.19, 13.76], [0.0, 6.29, 13.81], [-6.29, 8.36, 13.8], [2.08, 6.29, 15.85], [-0.01, 6.29, 15.91], [2.09, 4.2, 15.9], [0.12, 4.12, 17.96], [2.08, 6.36, 17.8], [-0.01, 10.48, 7.46], [2.08, 8.39, 7.46], [-2.1, 2.11, 7.59], [-4.2, 2.1, 9.49], [2.09, 8.37, 9.49], [-0.0, 8.39, 9.66], [-2.1, 2.1, 11.71], [-0.0, 10.48, 11.68], [2.09, 8.39, 11.68], [-0.0, 8.38, 13.76], [-4.19, 2.1, 13.81], [2.09, 8.37, 13.81], [-2.1, 2.11, 15.85], [-4.2, 2.11, 15.89], [2.09, 8.4, 15.89], [0.06, 8.48, 17.98], [-2.18, 2.1, 17.8], [-2.18, 3.48, 30.94], [0.95, 9.16, 30.64], [-1.24, 10.76, 30.6], [-0.79, 1.61, 29.26], [1.06, 9.23, 27.83], [-1.35, 10.75, 27.67], [-2.37, 8.07, 27.52], [-3.31, 3.11, 26.11], [-1.48, 10.7, 24.79], [-1.12, 3.85, 24.55], [-2.09, 1.19, 24.36], [-0.24, 8.73, 23.12], [-1.43, 3.9, 21.74], [1.81, 9.3, 21.3], [-4.54, 2.66, 21.46], [0.01, 1.92, 20.62], [-3.57, 7.67, 30.94], [-4.64, 4.97, 30.64], [-6.82, 6.57, 30.6], [-2.19, 5.8, 29.26], [-4.53, 5.03, 27.83], [-6.93, 6.56, 27.67], [-3.77, 12.26, 27.52], [-4.71, 7.3, 26.11], [-7.09, 6.52, 24.79], [-2.53, 8.06, 24.56], [-3.51, 5.39, 24.38], [-5.87, 4.62, 23.09], [-2.72, 8.02, 21.75], [-3.77, 5.36, 21.37], [-5.98, 6.91, 21.19], [-1.46, 6.2, 20.11], [3.41, 7.67, 30.94], [2.35, 4.97, 30.64], [0.16, 6.57, 30.6], [-3.59, 9.99, 29.26], [2.46, 5.03, 27.83], [0.05, 6.56, 27.67], [-0.97, 3.88, 27.52], [2.28, 7.3, 26.11], [-0.11, 6.49, 24.79], [-3.9, 12.22, 24.58], [-4.91, 9.56, 24.33], [1.15, 4.57, 23.05], [-4.11, 12.01, 21.79], [-5.11, 9.49, 21.17], [0.87, 6.72, 21.28], [-2.58, 10.33, 20.23]], "relaxed_positions_A": [[-4.2, 6.29, 7.46], [-2.11, 4.2, 7.46], [-2.1, 6.3, 7.59], [-4.2, 6.29, 9.49], [-2.1, 4.18, 9.49], [-4.19, 4.19, 9.66], [-2.1, 6.29, 11.71], [-4.2, 6.29, 11.68], [-2.11, 4.2, 11.68], [-4.2, 4.19, 13.75], [-4.19, 6.29, 13.8], [-2.1, 4.2, 13.8], [-2.09, 6.29, 15.85], [-4.2, 6.28, 15.87], [-2.09, 4.19, 15.9], [-4.19, 4.26, 18.0], [-2.25, 6.27, 17.85], [-4.2, 10.48, 7.46], [-2.11, 8.39, 7.46], [-2.1, 10.49, 7.59], [-4.2, 10.48, 9.49], [-2.1, 8.37, 9.49], [-4.19, 8.39, 9.66], [-2.1, 10.48, 11.71], [-4.2, 10.48, 11.68], [-2.11, 8.39, 11.68], [-4.2, 8.38, 13.75], [-4.19, 10.48, 13.8], [-2.1, 8.39, 13.81], [-2.11, 10.48, 15.84], [-4.2, 10.48, 15.89], [-2.1, 8.38, 15.9], [-4.21, 8.35, 17.93], [-2.13, 10.47, 17.85], [-0.01, 2.1, 7.46], [-6.3, 4.2, 7.46], [-6.29, 6.3, 7.59], [-0.01, 2.1, 9.49], [-6.29, 4.18, 9.49], [-0.0, 0.0, 9.66], [-6.29, 6.29, 11.71], [-0.0, 2.1, 11.68], [-6.3, 4.2, 11.68], [-0.01, 0.0, 13.75], [-0.0, 2.1, 13.8], [-6.29, 4.19, 13.8], [-6.28, 6.28, 15.84], [-0.0, 2.1, 15.9], [-6.3, 4.19, 15.9], [4.13, 8.35, 17.93], [-6.23, 6.32, 17.81], [-0.01, 6.29, 7.46], [2.08, 4.2, 7.46], [2.09, 6.3, 7.59], [-0.01, 6.29, 9.49], [-6.29, 8.37, 9.49], [-0.0, 4.19, 9.66], [2.09, 6.29, 11.71], [-0.0, 6.29, 11.68], [2.09, 4.2, 11.68], [-0.01, 4.19, 13.75], [-0.01, 6.29, 13.8], [-6.29, 8.38, 13.8], [2.08, 6.3, 15.85], [-0.01, 6.29, 15.91], [2.09, 4.2, 15.89], [0.11, 4.13, 17.95], [2.11, 6.31, 17.81], [-0.01, 10.48, 7.46], [2.08, 8.39, 7.46], [-2.1, 2.11, 7.59], [-4.2, 2.1, 9.49], [2.09, 8.37, 9.49], [-0.0, 8.39, 9.66], [-2.1, 2.1, 11.71], [-0.0, 10.48, 11.68], [2.09, 8.39, 11.68], [-0.01, 8.38, 13.75], [-4.2, 2.1, 13.8], [2.09, 8.39, 13.8], [-2.1, 2.11, 15.85], [-4.2, 2.11, 15.89], [2.09, 8.39, 15.89], [0.06, 8.52, 18.0], [-2.14, 2.08, 17.81], [-2.15, 3.47, 31.02], [0.98, 9.15, 30.72], [-1.21, 10.75, 30.67], [-0.76, 1.6, 29.34], [1.09, 9.22, 27.91], [-1.32, 10.74, 27.74], [-2.34, 8.06, 27.59], [-3.28, 3.11, 26.18], [-1.46, 10.69, 24.82], [-1.15, 3.83, 24.53], [-2.11, 1.16, 24.42], [-0.27, 8.72, 23.12], [-1.36, 3.95, 21.69], [1.84, 9.32, 21.44], [-4.54, 2.65, 21.43], [0.02, 1.92, 20.68], [-3.55, 7.66, 31.02], [-4.61, 4.96, 30.72], [-6.8, 6.56, 30.67], [-2.16, 5.8, 29.34], [-4.5, 5.03, 27.91], [-6.91, 6.55, 27.74], [-3.74, 12.26, 27.59], [-4.68, 7.3, 26.18], [-7.07, 6.52, 24.81], [-2.56, 8.04, 24.55], [-3.54, 5.36, 24.43], [-5.89, 4.6, 23.08], [-2.67, 8.03, 21.72], [-3.73, 5.33, 21.49], [-5.92, 6.87, 21.09], [-1.46, 6.21, 20.07], [3.44, 7.66, 31.02], [2.38, 4.96, 30.72], [0.19, 6.56, 30.67], [-3.56, 9.99, 29.34], [2.49, 5.03, 27.91], [0.08, 6.55, 27.74], [-0.94, 3.87, 27.59], [2.31, 7.3, 26.18], [-0.1, 6.48, 24.83], [-3.92, 12.18, 24.56], [-4.96, 9.52, 24.39], [1.12, 4.56, 23.04], [-4.08, 12.02, 21.76], [-5.1, 9.47, 21.34], [0.88, 6.74, 21.24], [-2.61, 10.33, 20.22]], "largest_force_eV_per_A": 0.046}, "notes_on_the_results": {"warnings": ["Alone, the slab of AuSn has rearranged, moving an atom of Sn by 3.0 Å. Its bare levels are that slab's, and the work is measured against it.", "The joined cell is the search's own, and wasn't started again from the lower bare film, so it may not be the lowest. A lower one would have a higher work, and could have another line-up and dipole.", "The comparison with measurements had each search's own bare slabs and joined cell, so it doesn't test a work that is found this way."]}, "run_times": ["structure search with the learned potential PET-MAD and D3 (133 atoms): 256 s on 16 vCPUs (AMD EPYC).", "r²SCAN+rVV10 relaxation of a slab in our DFT code, 7 runs (48 to 133 atoms): 67 to 646 s each on 16 vCPUs (Intel Xeon).", "r²SCAN+rVV10 single point of a slab in our DFT code, 7 runs (48 to 133 atoms): 76 to 424 s each on 16 vCPUs (AMD EPYC, Intel Xeon).", "r²SCAN+rVV10 relaxation of the film that starts from the table's slab in our DFT code (48 atoms): 145 s on 16 vCPUs (Intel Xeon).", "r²SCAN+rVV10 single point of the film that starts from the table's slab in our DFT code (48 atoms): 81 s on 16 vCPUs (Intel Xeon)."]}